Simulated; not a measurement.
{"formula": "MnRu2As", "space_group": "Fm-3m", "property": "relaxed structure and formation energy", "method": {"name": "r²SCAN", "program": "dft", "known_error": "On magnetic metals in our tests, it missed measured formation enthalpies by 0.08 eV per atom and volumes by 2% on average. Its competing phases and elements may have used any of our builds. Put on one zero, their energies agreed within 0.13 meV per atom in nine of ten, but about one magnetic run in fifty ended in another state."}, "notes": ["A learned potential took the relaxation's first steps, and DFT finished it. No distortion of lower symmetry was looked for, except any that an order of spins or orbitals brings, so the crystal may be unstable against one.", "The hull is built from a list of measured and predicted phases of these elements, in the same method. Most of those were relaxed by a learned potential and then loosely by DFT, which in a few left the potential's cell as it was.", "In our tests the cohesive energies of 22 transition metals missed by 0.4 eV per atom on average, and a compound carries its elements' errors in proportion.", "The states at the Fermi level are averaged over about 0.1 eV.", "Our list of phases has no other structure of this formula, so none was compared.", "r²SCAN can give a metal moments that are too large, or that the real one lacks, and can choose the wrong order."], "caution": "Some of these results are doubtful; see the notes after them.", "structure": {"cell": {"a": 6.004}, "sites": [["Mn", "4a", 0, 0, 0], ["Ru", "8c", 0.25, 0.25, 0.25], ["As", "4b", 0.5, 0.5, 0.5]], "relaxed_in": "r²SCAN", "before_relaxation": {"source": "a calculated one from the Alexandria database", "space_group": "Fm-3m", "cell": {"a": 6.041}, "sites": [["Mn", "4a", 0, 0, 0], ["Ru", "8c", 0.25, 0.25, 0.25], ["As", "4b", 0.5, 0.5, 0.5]]}}, "values": {"formation_energy_eV_per_atom": -0.216, "energy_above_hull_meV_per_atom": 74, "cohesive_energy_eV_per_atom": 4.89, "band_gap_eV": 0.0, "states_at_fermi_level_per_eV_per_atom": 0.44, "unenhanced_sommerfeld_coefficient_mJ_per_K2_per_mol_of_atoms": 1.03, "density_g_per_cm3": 10.19, "volume_Å3_per_atom": 13.53, "magnetic_order": "antiferromagnetic", "kind_of_order_is_decided_in_this_method": false, "net_moment_μB_per_formula_unit": 0.0, "dimensions_of_bonding": 3, "is_polar": false, "nearest_neighbours_Å": {"Mn–Ru": 2.6, "Ru–As": 2.6}, "neighbours": {"Mn": "8 Ru at 2.60 Å and 6 As at 3.00 Å", "Ru": "4 As at 2.60 Å, 4 Mn at 2.60 Å and 6 Ru at 3.00 Å [RuAs₄ tetrahedron]", "As": "8 Ru at 2.60 Å and 6 Mn at 3.00 Å"}, "lowest_mixture_of_other_formulas": [{"formula": "MnRuAs", "space_group": "P-62m", "share_of_atoms": 0.75, "formation_energy_eV_per_atom": -0.387, "structure_is_from": "the Materials Project"}, {"formula": "Ru", "share_of_atoms": 0.25}], "energy_above_that_mixture_meV_per_atom": 74}, "notes_on_the_results": {"notes": ["Through its 6 As, Mn shares faces with 8 Ru, edges with 12 Mn, and corners with 6 Mn (Mn–As–Mn 180°) and 24 Ru. Through its 4 As, Ru shares faces with 4 Mn, edges with 6 Ru, and corners with 12 Mn and 16 Ru (Ru–As–Ru 109 to 180°).", "The formation energy is relative to antiferromagnetic δ-Mn (lower in r²SCAN than its usual form), hcp Ru and black As (not its usual form).", "The relaxed crystal is itself among the listed phases, one built by analogy with a form of Ru₂MnSb.", "The magnetic order is undecided, since the lowest states are too close to rank with confidence.", "In its magnetic order, a distortion strains the crystal by up to 0.6% and shifts atoms by up to 0.03 Å, which is averaged out in the structure that is given."]}, "run_times": {"relaxation_and_ground_state": ["The learned potential PET-OMat, first guess at the structure, which DFT may not use (4 atoms): 10 s on 4 vCPUs (AMD EPYC).", "r²SCAN single point, 8 runs (spin-polarised): from 5 s (4 atoms, 6×6×6 k-mesh) to 31 s (16 atoms, 216 k-points, light settings) on 4 vCPUs (AMD EPYC), summing to 1.9 min.", "r²SCAN single point (8 atoms, 2,048 k-points, spin-polarised): 18 s on 16 vCPUs (AMD EPYC).", "r²SCAN relaxation (4 atoms, 9×9×9 k-mesh, spin-polarised, 5 steps): 9 s on 4 vCPUs (AMD EPYC).", "r²SCAN relaxation, 2 runs (spin-polarised, 5 steps): 8 s (4 atoms, 16×16×16 k-mesh) and 11 s (8 atoms, 392 k-points) on 16 vCPUs (AMD EPYC).", "r²SCAN single point with band energies (8 atoms, 2,048 k-points, bands at 213 k-points, spin-polarised): 27 s on 16 vCPUs (AMD EPYC).", "Together these used 26 vCPU-minutes."]}}